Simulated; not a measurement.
{"formula": "Li3Co3(PO4)4", "space_group": "P1", "property": "orbital make-up of the electronic states", "method": {"name": "r²SCAN+U (U = 2.3 eV on Co), with Löwdin's projections of the states", "program": "our DFT code", "known_error": "In our tests on eleven compounds of Cr to Ni, VASP's U, which acts on other orbitals than our DFT code's, gave the d states 1 to 9 points more of the valence edge, in one made the lowest empty state another band's, and moved the d states' centre up by up to 0.4 eV and the anion's p down by up to 0.6 in the five where those were compared, while another choice of orbitals often changes a share by 10 to 60% of itself."}, "notes": ["Our DFT code projects the states on free atoms' orbitals, made orthogonal by Löwdin's method, and our own script averages over energy, so counts and shares are approximate.", "A shell's centre is the mean energy of the middle 80% of its filled states, over all its element's atoms, and its marks are the means around their 10% and 90% points. Its count includes its share of the bonds, so a formally empty shell has one too.", "What a shell has below the lowest energy that is counted, as in the 2s bands of N, O and F, is left out, so its count can be short.", "Energies are from the valence-band top, and states are counted down to −12 eV. A shell may have gaps between its marks, so its centre is a mean and needn't be a level. Weight in a distant band can pull a mark far out, and the centre too.", "The U lowers the filled states of the shell that it acts on and raises the empty ones, so these figures depend on its size.", "The shares of the highest filled and the lowest empty state are means over any states that are degenerate with them. Those within 0.3 eV can differ, since a flatter band nearby can outweigh that state.", "The rest of the states lies in shells that aren't named, such as most elements' outer s, or in no orbital, as between the atoms. Most metals' empty p shells aren't projected on, so their neighbours' counts and shares take in part of that weight.", "The remaining notes are on the crystal's structure and ground state.", "In our tests on oxides, the gap in r²SCAN with a U missed measured ones by 0.5 eV on average, and was about as often too wide as too narrow.", "r²SCAN+U can choose the wrong magnetic order, or give one to a crystal that really has none."], "caution": "The crystal's structure or ground state is in some doubt; see the notes after the results.", "structure": {"cell": {"a": 5.034, "b": 7.507, "c": 7.801, "alpha": 88.13, "beta": 89.48, "gamma": 86.64}, "sites": [["Li", "1a", 0, 0, 0], ["Li", "1a", 0.1823, 0.8163, 0.729], ["Li", "1a", 0.7035, 0.3043, 0.5025], ["Co", "1a", 0.0868, 0.9307, 0.3755], ["Co", "1a", 0.4622, 0.5068, 0.2315], ["Co", "1a", 0.5938, 0.4005, 0.8504], ["P", "1a", 0.0404, 0.6029, 0.061], ["P", "1a", 0.1357, 0.2132, 0.6709], ["P", "1a", 0.5536, 0.1063, 0.1684], ["P", "1a", 0.6225, 0.7143, 0.5559], ["O", "1a", 0.032, 0.7546, 0.9358], ["O", "1a", 0.0481, 0.1609, 0.4879], ["O", "1a", 0.1457, 0.0556, 0.7926], ["O", "1a", 0.1459, 0.6546, 0.2425], ["O", "1a", 0.2725, 0.4563, 0.027], ["O", "1a", 0.2838, 0.0194, 0.1748], ["O", "1a", 0.4076, 0.8587, 0.5095], ["O", "1a", 0.4093, 0.2967, 0.6612], ["O", "1a", 0.5398, 0.2632, 0.2914], ["O", "1a", 0.5506, 0.6392, 0.7365], ["O", "1a", 0.6281, 0.1743, 0.9863], ["O", "1a", 0.6358, 0.5594, 0.4293], ["O", "1a", 0.7726, 0.5148, 0.071], ["O", "1a", 0.7733, 0.9668, 0.2236], ["O", "1a", 0.8973, 0.7946, 0.5522], ["O", "1a", 0.9257, 0.3604, 0.7233]], "relaxed_in": "r²SCAN+U (U = 2.3 eV on Co)", "starting_structure": "a calculated one from the Alexandria database"}, "values": {"filled_shells": {"Co 3d": {"electrons_per_atom": 6.8, "centre_eV": -4.37, "lower_mark_eV": -7.1, "upper_mark_eV": -1.2}, "P 3p": {"electrons_per_atom": 1.0, "centre_eV": -5.16, "lower_mark_eV": -6.9, "upper_mark_eV": -2.4}, "O 2p": {"electrons_per_atom": 5.1, "centre_eV": -3.03, "lower_mark_eV": -6.7, "upper_mark_eV": -0.6}}, "shares_within_0.3_eV_of_the_valence_band_top_percent": {"O 2p": 91, "Co 3d": 7, "the rest": 1}, "shares_within_0.3_eV_of_the_conduction_band_bottom_percent": {"O 2p": 47, "Co 3d": 47, "P 3p": 1, "the rest": 5}, "shares_of_the_highest_filled_state_percent": {"O 2p": 94, "Co 3d": 4, "the rest": 1}, "shares_of_the_lowest_empty_state_percent": {"Co 3d": 47, "O 2p": 47, "P 3p": 1, "the rest": 5}, "other_spins_edge_below_the_valence_band_top_eV": 0.03, "other_spins_edge_above_the_conduction_band_bottom_eV": 0.38, "top_and_bottom_have_opposite_spins": true}, "ground_state": {"method": "r²SCAN+U", "program": "our DFT code", "energy_above_hull_meV_per_atom": 43, "magnetic_order": "ferrimagnetic", "kind_of_order_is_decided_in_this_method": false}, "notes_on_the_results": {"notes": ["The remaining notes are on the crystal's structure and ground state.", "Started from a learned potential's guess instead, DFT relaxes the crystal into another form, with space group P1 and 11.50 Å³ per atom, which is 4 meV per atom lower.", "Another structure of this formula, one from the Materials Project in space group P2_1, lies 7 meV per atom below the crystal.", "The electrons with a U may settle in several states, and this is the lowest that a search found in this cell."]}, "run_times": {"this_property": ["Our DFT code, r²SCAN+U single point with density of states (26 atoms, 80 k-points, 616-point k-mesh for the density of states, spin-polarised): 11 min on 16 vCPUs (Intel Xeon)."]}}